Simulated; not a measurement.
{"formula": "Ga3AlP4", "space_group": "P-43m", "property": "a dopant's or impurity's charge states, levels and formation energy", "of": {"defect": "Bi on Ga's site"}, "series": ["Guests on Ga's site in Ga3AlP4 (P-43m)", "Bi on Ga's site in different crystals"], "results": {"r²SCAN": {"method": {"name": "r²SCAN supercell at one k-point, searched from several starting structures in PBEsol, corrected for its size, and set against HSE06's band edges, with the energies of the states that are stable or nearly so from a larger supercell of 96 atoms", "program": "VASP 6.6.1 for the supercells and the alignment of the band edges, and our DFT code for the host's permittivities, gap in HSE06 and competing phases, with our own scripts for the search, the relaxations and the size correction", "known_error": "As it's run here, against 16 measured levels of s and p elements on a site (12 in Si or Ge), this method was 0.09 eV off on average, or 7% of the gap (34% at worst), where guessing mid-gap is 31% off. That passed our mark. It gave no value for 2 more. The tests of the method as it's run here weren't blind: the calculation, and our rules for which values count, were refined after results on those cases had been seen, though nothing was fitted to them. Formation energies were checked only for 8 interstitial 3d metals in Si, and were 0.43 eV (16%) from measured ones on average, and mostly too low.", "formation_energies": "They are VASP's, all shifted by under 0.01 eV, which is our DFT code's difference from it on single points at a charge of 0, each with its own elements. That is because VASP's PAW files here are lighter."}, "values": {"host_band_gap_in_HSE06_eV": 2.29, "stable_charges": [2, 1, 0], "further_charges_may_be_stable": true, "transition_levels": [{"charges": "+2/+1", "above_valence_band_eV": 0.48, "below_conduction_band_eV": 1.81}, {"charges": "+1/0", "above_valence_band_eV": 1.08, "below_conduction_band_eV": 1.21}], "formation_energy_with_fermi_level_at_valence_band_top_eV": {"+2": 0.47, "+1": 0.94, "0": 2.02}, "formation_energy_with_fermi_level_in_mid_gap_eV": 2.02, "growth_for_these_energies": {"favours_the_defect": "most", "chemical_potentials_from_elements_at_0_K_eV": {"Bi": 0.0, "Ga": -1.05}, "in_equilibrium_with": ["elemental Bi", "elemental P", "solid GaP from the Materials Project"]}, "unpaired_electrons": {"+2": 0, "+1": 1, "0": 0}}, "bader_charges": {"method": "Bader's partition of r²SCAN's density in our DFT code, on VASP's structures and spins, in units of e. They are usually much smaller than formal charges.", "by_the_cell's_charge": {"+2": {"guest": 0.81, "atom_that_it_replaces": 0.92, "nearest_neighbours": [{"element": "P", "count": 4, "mean_charge": -1.01, "in_the_perfect_crystal": -1.24}]}, "+1": {"guest": 0.82, "atom_that_it_replaces": 0.92, "nearest_neighbours": [{"element": "P", "count": 4, "mean_charge": -1.13, "in_the_perfect_crystal": -1.24}]}, "0": {"guest": 0.83, "atom_that_it_replaces": 0.92, "nearest_neighbours": [{"element": "P", "count": 4, "mean_charge": -1.24, "in_the_perfect_crystal": -1.24}]}}}, "second_code": {"method": "Our DFT code repeated the stable states in r²SCAN as single points on VASP's structures and spins, with its own PAW files and its own energies of the elements. It then searched each for a lower electronic state, with the spin free and the atoms held. The structures, the band edges, any change in a larger supercell and any hydrogen-like estimate are taken from the first calculation, so those aren't checked.", "levels_above_valence_band": {"(+2/+1)": {"VASP_eV": 0.48, "dft_eV": 0.51, "difference_as_percent_of_the_gap": 1.4}, "(+1/0)": {"VASP_eV": 1.08, "dft_eV": 1.09, "difference_as_percent_of_the_gap": 0.6}}, "formation_energy_from_the_elements_in_mid_gap": {"VASP_eV": 3.07, "dft_eV": 3.07, "difference_as_percent": -0.1}, "search_by_charge": {"+2": "It found no state more than 0.05 eV lower.", "+1": "It found no state more than 0.05 eV lower.", "0": "It found no state more than 0.05 eV lower."}}, "g0w0": {"method": "Our DFT code ran G₀W₀ from r²SCAN, without spin–orbit coupling, on the host's own cell, with a k-mesh of 3×3×3, and on the defect's closed shells, with the supercell's 48 sites and one k-point. A closed shell's quasiparticle gives the level with the atoms held, and our own code corrects that for the cell's size, taking its charge as a point. VASP's energy of the relaxation that follows is added where an electron leaves, and subtracted where one arrives. A level that takes several electrons at once is the mean of its steps. These levels weren't converged in the cell's size or checked against measurements, and a d or f level can depend strongly on the functional from which G₀W₀ starts.", "host's_gap_eV": 2.5, "levels": {"(+2/+1)": {"r²SCAN's_level_as_percent_of_HSE06's_gap": 21, "G₀W₀'s_level_above_its_valence_band_eV": 0.61, "as_percent_of_its_gap": 25, "steps": [{"from_charge": 2, "to_charge": 1, "G₀W₀'s_level_with_the_atoms_held_eV": 0.79, "r²SCAN's_relaxation_energy_eV": 0.19, "change_in_a_larger_supercell_eV": 0.01}]}, "(+1/0)": {"r²SCAN's_level_as_percent_of_HSE06's_gap": 47, "G₀W₀'s_level_above_its_valence_band_eV": 1.15, "as_percent_of_its_gap": 46, "steps": [{"from_charge": 0, "to_charge": 1, "G₀W₀'s_level_with_the_atoms_held_eV": 0.97, "r²SCAN's_relaxation_energy_eV": 0.15, "change_in_a_larger_supercell_eV": 0.03}]}}}}, "HSE06": {"method": {"name": "HSE06 supercell at one k-point, with the atoms relaxed from where r²SCAN left them after a search in PBEsol, and corrected for its size, with r²SCAN's changes of energy in a larger supercell of 96 atoms", "program": "Our DFT code, after the semilocal runs in VASP 6.6.1, with our own scripts for the search, the relaxations and the size correction", "known_error": "As it's run here, against 18 measured levels of s and p elements on a site (13 in Si or Ge), this method was 0.08 eV off on average, or 9% of the gap (36% at worst), and mostly too high, where guessing mid-gap is 32% off. That passed our mark. The tests of the method as it's run here weren't blind: the calculation, and our rules for which values count, were refined after results on those cases had been seen, though nothing was fitted to them."}, "values": {"host_band_gap_eV": 2.29, "stable_charges": [2, 1, 0], "further_charges_may_be_stable": true, "transition_levels": [{"charges": "+2/+1", "above_valence_band_eV": 0.59, "below_conduction_band_eV": 1.7}, {"charges": "+1/0", "above_valence_band_eV": 1.12, "below_conduction_band_eV": 1.17}], "capture_of_a_carrier": {"charge_before": 1, "captures": "electron", "zero_phonon_line_eV": 1.17, "relaxation_energy_eV": 0.17, "mean_phonon_energy_meV": 42, "huang_rhys_factor": 3.9, "classical_barrier_to_nonradiative_capture_eV": 1.53, "emission_peak_if_radiative_eV": 1.01, "emission_width_at_300_K_eV": 0.24}}}, "DD-RSH-CAM": {"method": {"name": "DD-RSH-CAM supercell at one k-point, with the atoms relaxed from where r²SCAN left them after a search in PBEsol, and corrected for its size, with r²SCAN's changes of energy in a larger supercell of 96 atoms", "program": "Our DFT code, after the semilocal runs in VASP 6.6.1, with our own scripts for the search, the relaxations and the size correction", "known_error": "As it's run here, against 16 measured levels of s and p elements on a site (13 in Si or Ge), this method was 0.10 eV off on average, or 10% of the gap (42% at worst), and mostly too high, where guessing mid-gap is 31% off. That passed our mark. It gave no value for 2 more. The tests of the method as it's run here weren't blind: the calculation, and our rules for which values count, were refined after results on those cases had been seen, though nothing was fitted to them."}, "values": {"host_band_gap_eV": 2.37, "stable_charges": [2, 1, 0], "further_charges_may_be_stable": true, "transition_levels": [{"charges": "+2/+1", "above_valence_band_eV": 0.71, "below_conduction_band_eV": 1.66}, {"charges": "+1/0", "above_valence_band_eV": 1.23, "below_conduction_band_eV": 1.15}], "capture_of_a_carrier": {"charge_before": 0, "captures": "hole", "zero_phonon_line_eV": 1.23, "relaxation_energy_eV": 0.15, "mean_phonon_energy_meV": 40, "huang_rhys_factor": 3.7, "classical_barrier_to_nonradiative_capture_eV": 2.02, "emission_peak_if_radiative_eV": 1.08, "emission_width_at_300_K_eV": 0.22}}}}, "formation_energy_from_the_elements_in_mid_gap": {"about": "The guest comes from its element at 0 K, and any atom that it replaces returns to its own, so no compound limits their chemical potentials. The Fermi level is in the middle of HSE06's gap, and each method has its own lowest charge there. The elements have r²SCAN's structures and magnetic orders in each method, but for weak moments and moves worth under 0.05 eV, and any change that r²SCAN found in a larger supercell is added in each. Unless it's noted otherwise, the r²SCAN and rev-vdW-DF2 values are VASP's, shifted by our DFT code's difference from it on single points in r²SCAN. The HSE06 value comes from the same code and supercells as its levels, with no dispersion forces. The rev-vdW-DF2 value comes from single points in VASP on r²SCAN's structures and spins, at each charge within 0.5 eV of the lowest in r²SCAN. HSE06's and rev-vdW-DF2's formation energies haven't been checked against measurements.", "r²SCAN": {"program": "VASP, shifted towards our DFT code", "charge": 0, "energy_eV": 3.07}, "HSE06": {"program": "our DFT code", "charge": 0, "energy_eV": 3.19, "by_charge_with_fermi_level_at_valence_band_top_eV": {"+2": 1.49, "+1": 2.07, "0": 3.19}}, "rev-vdW-DF2": {"program": "VASP, shifted towards our DFT code", "charge": 0, "energy_eV": 2.84}, "agreement": {"on_the_sign": "they agree", "spread_eV": 0.35, "spread_as_percent_of_the_mean_size": 12}}, "explaining_quantities": {"about": "These are for the first supercell, and the charges that came out stable, except those whose energy is only an estimate. Each functional relaxes from the last one's structure, and stops once it's predicted to gain under 8 meV more (16 in r²SCAN, after its first step), so distances may be a few hundredths of an Å off its own minimum, or still the last one's. One k-point can split bonds that should be equal, by as much as 6% for a soft centre in a narrow gap, and so a splitting of that size doesn't show a real distortion. A guest's move off its site may be false too. Orbitals are Kohn–Sham ones at the supercell's one k-point, which misses the band edges, and count from that functional's own valence-band top with no correction for the cell's charge, so they aren't transition levels. The nearest atoms needn't all be bonded.", "host_band_edges_on_r²SCAN's_structure_with_the_mean_potentials_aligned": {"r²SCAN": {"valence_band_top_eV": 0.0, "conduction_band_bottom_eV": 1.89}, "HSE06": {"valence_band_top_eV": -0.26, "conduction_band_bottom_eV": 2.03}}, "host_static_permittivity_in_r²SCAN_principal_values": [10.9, 10.9, 10.9], "r²SCAN": {"moments_and_shares": "within VASP's atomic spheres", "nearest_atoms_of_the_replaced_atom_Å": {"P": [2.36, 2.36, 2.36, 2.36]}, "by_charge": {"+2": {"no_atom_moved_in_this_functional": true, "nearest_atoms_Å": {"P": [2.58, 2.58, 2.59, 2.59]}, "guest_off_its_site_Å": 0.01, "largest_move_of_a_host_atom_Å": 0.23, "the_cell's_moment_μB": 0, "highest_filled_orbital": {"eV": -0.77, "percent_on_the_guest": 1}, "lowest_empty_orbital": {"eV": 0.72, "percent_on_the_guest": 20}}, "+1": {"no_atom_moved_in_this_functional": true, "nearest_atoms_Å": {"P": [2.64, 2.64, 2.65, 2.65]}, "guest_off_its_site_Å": 0.01, "largest_move_of_a_host_atom_Å": 0.29, "the_cell's_moment_μB": 1, "moment_on_the_guest_μB": 0.0, "highest_filled_orbital": {"eV": 0.56, "percent_on_the_guest": 19}, "lowest_empty_orbital": {"eV": 1.04, "percent_on_the_guest": 19}}, "0": {"nearest_atoms_Å": {"P": [2.71, 2.71, 2.72, 2.72]}, "guest_off_its_site_Å": 0.01, "largest_move_of_a_host_atom_Å": 0.37, "the_cell's_moment_μB": 0, "highest_filled_orbital": {"eV": 0.84, "percent_on_the_guest": 17}, "lowest_empty_orbital": {"eV": 1.94, "percent_on_the_guest": 18}}}}, "HSE06": {"moments_and_shares": "Hirshfeld's and Voronoi's, in our DFT code", "nearest_atoms_of_the_replaced_atom_Å": {"P": [2.36, 2.36, 2.36, 2.36]}, "by_charge": {"+2": {"nearest_atoms_Å": {"P": [2.55, 2.56, 2.56, 2.56]}, "guest_off_its_site_Å": 0.0, "largest_move_of_a_host_atom_Å": 0.2, "the_cell's_moment_μB": 0, "highest_filled_orbital": {"eV": -0.81, "percent_on_the_guest": 1}, "lowest_empty_orbital": {"eV": 1.28, "percent_on_the_guest": 12}}, "+1": {"nearest_atoms_Å": {"P": [2.63, 2.63, 2.63, 2.64]}, "guest_off_its_site_Å": 0.01, "largest_move_of_a_host_atom_Å": 0.27, "the_cell's_moment_μB": 1, "moment_on_the_guest_μB": 0.07, "highest_filled_orbital": {"eV": 0.73, "percent_on_the_guest": 11}, "lowest_empty_orbital": {"eV": 1.48, "percent_on_the_guest": 11}}, "0": {"nearest_atoms_Å": {"P": [2.69, 2.69, 2.7, 2.7]}, "guest_off_its_site_Å": 0.01, "largest_move_of_a_host_atom_Å": 0.34, "the_cell's_moment_μB": 0, "highest_filled_orbital": {"eV": 0.98, "percent_on_the_guest": 10}, "lowest_empty_orbital": {"eV": 2.35, "percent_on_the_guest": 9}}}}, "DD-RSH-CAM": {"moments_and_shares": "Hirshfeld's and Voronoi's, in our DFT code", "nearest_atoms_of_the_replaced_atom_Å": {"P": [2.37, 2.37, 2.37, 2.37]}, "by_charge": {"+2": {"nearest_atoms_Å": {"P": [2.55, 2.55, 2.55, 2.55]}, "guest_off_its_site_Å": 0.0, "largest_move_of_a_host_atom_Å": 0.19, "the_cell's_moment_μB": 0, "highest_filled_orbital": {"eV": -0.79, "percent_on_the_guest": 0}, "lowest_empty_orbital": {"eV": 1.48, "percent_on_the_guest": 12}}, "+1": {"nearest_atoms_Å": {"P": [2.62, 2.62, 2.62, 2.63]}, "guest_off_its_site_Å": 0.01, "largest_move_of_a_host_atom_Å": 0.26, "the_cell's_moment_μB": 1, "moment_on_the_guest_μB": 0.08, "highest_filled_orbital": {"eV": 0.79, "percent_on_the_guest": 11}, "lowest_empty_orbital": {"eV": 1.67, "percent_on_the_guest": 11}}, "0": {"nearest_atoms_Å": {"P": [2.69, 2.69, 2.69, 2.7]}, "guest_off_its_site_Å": 0.01, "largest_move_of_a_host_atom_Å": 0.34, "the_cell's_moment_μB": 0, "highest_filled_orbital": {"eV": 1.02, "percent_on_the_guest": 10}, "lowest_empty_orbital": {"eV": 2.46, "percent_on_the_guest": 8}}}}}, "structure": {"host": {"relaxed_in": "r²SCAN", "relaxed_by": "our DFT code", "cell": {"a": 5.459}, "sites": [["Ga", "3c", 0, 0.5, 0.5], ["Al", "1a", 0, 0, 0], ["P", "4e", 0.25, 0.25, 0.25]], "starting_structure": "an ordered model of a disordered alloy, made by putting other elements into a structure from the Materials Project or the Crystallography Open Database and relaxing it with the learned potential PET-OMat"}, "defect_in_r²SCAN": {"supercell_vectors_Å": [[-5.459, -5.459, 5.459], [-5.459, 5.459, 5.459], [-5.459, 0.0, -10.919]], "the_16_nearest_atoms_from_the_guest_by_charge_Å": {"+2": [["P", 1.5, 1.49, 1.49], ["P", -1.5, 1.49, -1.48], ["P", 1.51, -1.48, -1.49], ["P", -1.5, -1.48, 1.5], ["Al", -0.05, -2.76, -2.77], ["Al", 0.05, -2.76, 2.78], ["Ga", -2.79, -2.76, -0.05], ["Ga", 2.79, -2.77, 0.06], ["Ga", 2.79, 0.06, -2.78], ["Ga", -2.79, 0.06, 2.78], ["Al", 0.03, 2.79, -2.78], ["Al", -0.03, 2.79, 2.78], ["Ga", -2.79, -0.04, -2.79], ["Ga", 2.79, -0.04, 2.79], ["Ga", 2.79, 2.79, -0.03], ["Ga", -2.79, 2.8, 0.04]], "+1": [["P", 1.52, 1.54, 1.52], ["P", -1.53, 1.52, -1.53], ["P", -1.54, -1.53, 1.52], ["P", 1.52, -1.53, -1.54], ["Al", 0.02, -2.77, 2.77], ["Ga", 2.77, 0.04, -2.78], ["Ga", -2.79, 0.03, 2.76], ["Ga", 2.78, -2.78, 0.02], ["Ga", 2.78, -0.02, 2.78], ["Al", -0.04, -2.77, -2.79], ["Al", -0.03, 2.79, 2.78], ["Al", 0.0, 2.79, -2.79], ["Ga", -2.8, -2.78, -0.04], ["Ga", 2.78, 2.8, -0.03], ["Ga", -2.8, -0.02, -2.79], ["Ga", -2.8, 2.79, 0.01]], "0": [["P", 1.56, -1.57, -1.57], ["P", -1.56, 1.57, -1.58], ["P", -1.56, -1.59, 1.56], ["P", 1.57, 1.58, 1.56], ["Ga", -2.78, 0.01, 2.75], ["Ga", 2.78, 0.01, -2.77], ["Al", 0.01, -2.78, 2.78], ["Ga", 2.79, 0.01, 2.78], ["Al", 0.01, 2.8, 2.77], ["Al", -0.01, -2.78, -2.79], ["Ga", -2.78, 2.79, -0.01], ["Ga", -2.79, -2.79, -0.02], ["Ga", 2.79, -2.79, 0.0], ["Ga", -2.78, 0.01, -2.8], ["Al", 0.0, 2.8, -2.79], ["Ga", 2.79, 2.8, -0.01]]}}}, "notes": {"on all the methods": ["Charges from +2 to 0 were calculated, in a supercell of 48 atoms whose images lie 9.5 Å apart. There, at one mean-value k-point, away from Γ, VASP relaxed 22 defect structures with PBEsol, and then, with r²SCAN, the best at each charge that the defect held. A relaxation stops, often at its first step in the second functional, once it is predicted to gain under 4 meV more in the first or 8 meV in the second (16 after its first step), and that gain is counted. One that runs out of steps may have up to 50 meV left. The size correction (after Kumagai and Oba) uses a static permittivity of 10.9. Of the structures in PBEsol, 12 began from random distortions, at charges of +2, +1 and 0. Where PBEsol left other forms near the best there, the lowest few were relaxed in r²SCAN too. That stage found no clearly lower state that is counted.", "Spin–orbit coupling is left out, and could move a level in the 6p shell of Bi by half an eV or more, though hardly one in its 6s shell. No run was made at a negative charge, since the search stops where PBEsol shows no level of the defect's own for more electrons, so such a state isn't ruled out.", "Only the nearest neighbours are listed, so longer bonds may be left out.", "Every value leaves out spin–orbit coupling, which in r²SCAN narrows the host's gap by 0.02 eV (1%).", "The host was relaxed with its symmetry kept. On a coarser k-mesh that both codes took, VASP's gap with the supercell's PAW files differs from our DFT code's in HSE06 by +0.000 eV (+0.0%), and in DD-RSH-CAM by +0.007 eV (+0.3%).", "DD-RSH-CAM's share of exact exchange comes from the electronic permittivity in r²SCAN, and wasn't made self-consistent. Fitted to the screening in the random-phase approximation on r²SCAN's bands, its inverse range is 1.25 Å⁻¹.", "The search can still miss a lower structure. In 91 settled defects of a random sample, twelve further random starting structures at each charge that they held lowered the least energy at some Fermi level by over 0.1 eV in 11, in r²SCAN's first supercell. The median of those falls was 0.4 eV (17% of the gap), and the largest 1.9 eV. Counting unstable charges too, 27 of 424 states fell by over 0.1 eV. This record's values include no such further random structures.", "To scale any error here, 0.1 eV is 4.4% of this crystal's gap in HSE06. The tests and other runs of ours that the methods' notes cite mostly used earlier builds of the programs."], "on r²SCAN": ["Aligned by the mean electrostatic potential, HSE06's valence-band top lies 0.26 eV below r²SCAN's, and its conduction-band bottom 0.14 eV above r²SCAN's, whose gap is 1.89 eV with the supercell's settings. Unless it is said below, a deep level stays put while those edges move, so its depth changes by that edge's shift.", "With r²SCAN, VASP also relaxed the states that are stable or nearly so in a larger supercell, of 96 atoms whose images lie 13.4 Å apart, and corrected them likewise. That changed their energies by −0.06 eV at +2, −0.04 eV at +1 and −0.01 eV at 0. The results include those changes, while the structures and the relaxation that follows a capture are the first cell's. Any other charge takes the change of the nearest one that was repeated. Counting from the valence-band top, the first cell alone gave (+2/+1) at 0.46 eV; (+1/0) at 1.05 eV.", "At a charge of +2, it has 4 P at 2.59 Å, where Ga had 4 P at 2.36 Å. At a charge of +1, with one unpaired electron and 78% of the atoms' spin on four P, it has 4 P at 2.65 Å, where Ga had 4 P at 2.36 Å. At a charge of 0, it has 4 P at 2.72 Å, where Ga had 4 P at 2.36 Å.", "These energies put the crystal 3 meV per atom above its competing phases of other formulas, which is within the functional's error, so it is taken as level with them, which narrows the chemical potentials' range or fixes them.", "Of that relaxation, 0.04 eV is the correction for the cell's size, mostly for the ions' polarisation beyond it. The motion and its forces are only those within the cell. By the forces that set off that motion, the phonons' mean energy is 41 meV, and so the Huang–Rhys factor is 4.2. That makes the band 0.20 eV wide at half its height in the cold, and 0.24 eV at 300 K. The two states' parabolas cross 1.6 eV up, which is the classical barrier to capture without light. Any error in HSE06's gap passes into these energies. Stiff modes rule the phonons' mean energy, so the Huang–Rhys factor is a lower bound. In our tests of an earlier version of this method in GaN, emission peaks were 0.15 to 0.9 eV too low, or 4 to 26% of its gap.", "The chemical potentials rest on energies at 0 K in r²SCAN, by our DFT code, of the elements, the host and any competing phases, each relaxed within its symmetry and searched for lower magnetic states in small cells. Those phases were picked from lists of known and predicted crystals by earlier calculations and learned potentials' estimates, so one may have been missed. Unmeasured cells that seem to be only the host with a little of the guest weren't counted."], "on HSE06": ["Our DFT code then relaxed the perfect cell and three of the defect's structures in HSE06, on the same lattice. The perfect cell's atoms hardly moved. The valence-band top and the gap of 2.29 eV are HSE06's by our DFT code for the crystal's own cell, whose atoms were relaxed likewise, but on a k-mesh and with its symmetry kept. That hardly changed the gap.", "At each structure's end our DFT code searched for a lower electronic state, with the net spin free. The atoms were held in that search, so it can miss a state that is lower only once they have moved. For the states that count it found none more than 0.03 eV lower.", "With r²SCAN, VASP also relaxed the states that are stable or nearly so in a larger supercell, of 96 atoms whose images lie 13.4 Å apart, and corrected them likewise. That changed their energies by −0.06 eV at +2, −0.04 eV at +1 and −0.01 eV at 0. HSE06 wasn't run in that cell, and its energies at those charges are given the same changes. Any other charge takes the change of the nearest one that was repeated.", "As the Fermi level rises through the gap, the defect's charge goes from +2 to +1, then 0. (+2/+1) lies 0.59 eV above the valence-band top and 1.70 eV below the conduction-band bottom. (+1/0) lies 1.12 eV above the valence-band top and 1.17 eV below the conduction-band bottom. No negative state was found to be stable in the gap.", "Counting from the valence-band top, the study from r²SCAN's energies, in the same gap, has (+2/+1) at 0.48 eV; (+1/0) at 1.08 eV.", "At a charge of +2, it has 4 P at 2.56 Å, where Ga had 4 P at 2.36 Å. At a charge of +1, with one unpaired electron and 70% of the atoms' spin on four P and one Bi, it has 4 P at 2.63 Å, where Ga had 4 P at 2.36 Å. At a charge of 0, it has 4 P at 2.69 Å, where Ga had 4 P at 2.36 Å.", "The defect's own relaxation in HSE06 gained 0.01 eV at +2, 0.00 eV at +1 and 0.01 eV at 0.", "At a charge of +1 the defect can capture an electron from the conduction-band bottom, which frees 1.17 eV. The atoms then move, by 1.0 amu^½ Å in mass-weighted distance, and give 0.17 eV to phonons, so the emission peaks at 1.01 eV. Of that relaxation, 0.04 eV is the correction for the cell's size, mostly for the ions' polarisation beyond it. The motion and its forces are only those within the cell. By the forces that set off that motion, the phonons' mean energy is 42 meV, and so the Huang–Rhys factor is 3.9. That makes the band 0.20 eV wide at half its height in the cold, and 0.24 eV at 300 K. The two states' parabolas cross 1.5 eV up, which is the classical barrier to capture without light. Any error in HSE06's gap passes into these energies. Stiff modes rule the phonons' mean energy, so the Huang–Rhys factor is a lower bound. This hybrid's light, as it's calculated here, wasn't checked against measurement."], "on DD-RSH-CAM": ["Our DFT code then relaxed the perfect cell and three of the defect's structures in DD-RSH-CAM, on the same lattice. The perfect cell's atoms moved by up to 0.01 Å, which gained 0.01 eV, and the defect's structures were given the same moves beforehand. The valence-band top and the gap of 2.38 eV are DD-RSH-CAM's by our DFT code for the crystal's own cell, whose atoms were relaxed likewise, but on a k-mesh and with its symmetry kept. That widened the gap by 0.01 eV. DD-RSH-CAM's share of exact exchange falls from 100% at short range to 11% at long range, which is the inverse of the crystal's electronic permittivity, and is half way between at 0.4 Å.", "At each structure's end our DFT code searched for a lower electronic state, with the net spin free. The atoms were held in that search, so it can miss a state that is lower only once they have moved. For the states that count it found none more than 0.03 eV lower.", "With r²SCAN, VASP also relaxed the states that are stable or nearly so in a larger supercell, of 96 atoms whose images lie 13.4 Å apart, and corrected them likewise. That changed their energies by −0.06 eV at +2, −0.04 eV at +1 and −0.01 eV at 0. DD-RSH-CAM wasn't run in that cell, and its energies at those charges are given the same changes. Any other charge takes the change of the nearest one that was repeated.", "As the Fermi level rises through the gap, the defect's charge goes from +2 to +1, then 0. (+2/+1) lies 0.71 eV above the valence-band top and 1.66 eV below the conduction-band bottom. (+1/0) lies 1.23 eV above the valence-band top and 1.15 eV below the conduction-band bottom. No negative state was found to be stable in the gap.", "Counting from the valence-band top, the study from r²SCAN's energies, in HSE06's gap of 2.3 eV, has (+2/+1) at 0.48 eV; (+1/0) at 1.08 eV.", "At a charge of +2, it has 4 P at 2.55 Å, where Ga had 4 P at 2.37 Å. At a charge of +1, with one unpaired electron and 70% of the atoms' spin on four P and one Bi, it has 4 P at 2.63 Å, where Ga had 4 P at 2.37 Å. At a charge of 0, it has 4 P at 2.69 Å, where Ga had 4 P at 2.37 Å.", "The defect's own relaxation in DD-RSH-CAM gained 0.01 eV at +2, 0.01 eV at +1 and 0.02 eV at 0.", "At a charge of 0 the defect can capture a hole from the valence-band top, which frees 1.23 eV. The atoms then move, by 1.0 amu^½ Å in mass-weighted distance, and give 0.15 eV to phonons, so the emission peaks at 1.08 eV. Of that relaxation, 0.04 eV is the correction for the cell's size, mostly for the ions' polarisation beyond it. The motion and its forces are only those within the cell. By the forces that set off that motion, the phonons' mean energy is 40 meV, and so the Huang–Rhys factor is 3.7. That makes the band 0.18 eV wide at half its height in the cold, and 0.22 eV at 300 K. The two states' parabolas cross 2.0 eV up, which is the classical barrier to capture without light. Any error in DD-RSH-CAM's gap passes into these energies. Stiff modes rule the phonons' mean energy, so the Huang–Rhys factor is a lower bound. This hybrid's light, as it's calculated here, wasn't checked against measurement."]}, "run_times": ["HSE06 single point, with a search for lower states, in our DFT code, 2 runs (48 atoms): 46 to 96 s each on 8 vCPUs (AMD EPYC).", "HSE06 relaxation, with a search for lower states, in our DFT code, 4 runs (48 atoms): 35 to 232 s each on 8 vCPUs (AMD EPYC).", "HSE06 band edges of the host in our DFT code (8 atoms): 6 s on 16 vCPUs (AMD EPYC).", "HSE06 relaxation of the host's own cell in our DFT code (8 atoms): 9 s on 8 vCPUs (AMD EPYC).", "HSE06 band edges of the host in our DFT code (8 atoms): 7 s on 8 vCPUs (AMD EPYC).", "DD-RSH-CAM single point, with a search for lower states, in our DFT code, 2 runs (48 atoms): 88 to 195 s each on 8 vCPUs (AMD EPYC).", "DD-RSH-CAM relaxation, with a search for lower states, in our DFT code, 4 runs (48 atoms): 55 to 497 s each on 8 vCPUs (AMD EPYC, Intel Xeon).", "DD-RSH-CAM band edges of the host in our DFT code (8 atoms): 7 s on 16 vCPUs (AMD EPYC).", "DD-RSH-CAM relaxation of the host's own cell in our DFT code (8 atoms): 35 s on 8 vCPUs (Intel Xeon).", "DD-RSH-CAM band edges of the host in our DFT code (8 atoms): 15 s on 8 vCPUs (AMD EPYC).", "HSE06 single point of a reference in our DFT code, 2 runs (2 to 4 atoms): 16 to 23 s each on 8 vCPUs (AMD EPYC).", "r²SCAN single point, with a search for lower states, in our DFT code, 4 runs (48 atoms): 33 to 158 s each on 8 vCPUs (Intel Xeon).", "r²SCAN single point of a reference in our DFT code, 2 runs (2 to 4 atoms): 6 s each on 8 vCPUs (AMD EPYC).", "G₀W₀ of the host in our DFT code (8 atoms): 8 s on 16 vCPUs (AMD EPYC).", "G₀W₀ of a doped supercell in our DFT code, 2 runs (48 atoms): 42 to 45 s each on 16 vCPUs (AMD EPYC, Intel Xeon)."]}